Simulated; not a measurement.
{"formula": "TlAlGeS3", "space_group": "P2_1/m", "property": "point defect", "of": {"defect": "Ce on Ge's site"}, "method": {"name": "HSE06 supercell at one k-point, with the atoms held where r²SCAN left them after a search in PBEsol, and corrected for its size", "program": "VASP 6.6.1, with our DFT code for the band gap and the permittivities, and pydefect 0.10.1 for the correction", "known_error": "Levels of a 4f shell weren't checked against measurement, but in r²SCAN Eu's lay 1.1 and 2.9 eV nearer the valence band, in two crystals, than an empirical model of spectra puts them."}, "notes": ["Charges from +2 to 0 were calculated, in a supercell of 48 atoms whose images lie 10.5 Å apart. There, at one mean-value k-point, away from Γ, VASP relaxed twelve defect structures with PBEsol, and then, with r²SCAN, the best at each charge that the defect held. A relaxation stops, often at its first step in the second functional, once it is predicted to gain under 4 meV more in the first or 8 meV in the second, and that gain is counted. One that runs out of steps may have up to 50 meV left. The size correction (after Kumagai and Oba) uses a static permittivity of 14 to 29 by axis.", "The remaining notes are on the crystal's structure and ground state.", "With spin–orbit coupling a gap in r²SCAN is usually too narrow, so it needn't be nearer the real one than the gap without."], "caution": "Some of these results are doubtful; see the notes after them.", "structure": {"cell": {"a": 8.073, "b": 3.593, "c": 10.081, "beta": 110.19}, "sites": [["Tl", "2e", 0.2228, 0.25, 0.2556], ["Al", "2e", 0.6257, 0.25, 0.1481], ["Ge", "2e", 0.1456, 0.25, 0.5592], ["S", "2e", 0.152, 0.25, 0.7917], ["S", "2e", 0.5937, 0.25, 0.9055], ["S", "2e", 0.6422, 0.25, 0.3962]], "relaxed_in": "r²SCAN", "starting_structure": "a calculated one from the Open Quantum Materials Database"}, "values": {}, "ground_state": {"method": "r²SCAN", "program": "our DFT code", "energy_above_hull_meV_per_atom": 59, "magnetic_order": "none"}, "notes_on_the_results": {"notes": ["VASP then ran HSE06 on three of the defect's structures and on the perfect cell, with the atoms held. Those are the states that were stable in r²SCAN or might become so, with any other spin that lay lowest in PBEsol but that neither of the two could hold, and the hybrid hasn't tested any other charge. The valence-band top is the perfect cell's highest level, moved by r²SCAN's step from its k-point to the true top, and the gap of 1.1 eV is HSE06's by our DFT code. These values leave out spin–orbit coupling, which narrows the ground state's gap by 0.20 eV.", "Its levels in HSE06 aren't settled, since not every run finished soundly.", "Counting from the valence-band top, the study from r²SCAN's energies, in the same gap, has (+1/0) at 0.38 eV.", "These further numbers aren't settled. By HSE06's own states, at +1 and 0, (+1/0) lies 0.31 eV below the conduction-band bottom.", "The remaining notes are on the crystal's structure and ground state.", "Without spin–orbit coupling, a narrow gap in r²SCAN of a compound of Sb, Te, Hg or Tl can be too wide as well as too narrow."]}, "run_times": {"this_property": ["Our DFT code, r²SCAN single point, 2 runs (12 atoms): 10 s (40 k-points) and 19 s (144 k-points) on 4 vCPUs (Intel Xeon).", "Our DFT code, HSE06 single point with band energies (12 atoms, 70 k-points, bands at 5 k-points): 5.9 min on 16 vCPUs (Intel Xeon).", "Our DFT code, r²SCAN single point with band energies (12 atoms, 70 k-points, bands at 4 k-points): 11 s on 4 vCPUs (Intel Xeon).", "Our DFT code, r²SCAN DFPT Γ-point phonons, permittivity and Born charges with their ground state (12 atoms, 72 k-points, further k-points of its own for the field's response): 58 s on 16 vCPUs (AMD EPYC).", "Our DFT code, r²SCAN DFPT Γ-point phonons with their ground state (12 atoms, 336 k-points): 74 s on 16 vCPUs (Intel Xeon).", "pydefect, finite-size charge corrections, 9 runs: 2 to 3 s each on 4 vCPUs, summing to 20 s.", "Its runs, timed or not, include those on the perfect crystal, and the semilocal search for the defect's structures."]}}